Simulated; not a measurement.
{"formula": "C8H8Br2F2", "space_group": "P2_1/c", "property": "electric field gradients and quadrupole couplings", "method": {"name": "r²SCAN+rVV10", "program": "dft", "known_error": "In our tests on 74 crystals, 83 quadrupole couplings of various elements lay typically 10% from the measured ones, and within 25% four times in five, though small ones can be far off."}, "notes": ["The gradients are for atoms at rest. Vzz is the tensor's principal value of largest size. A coupling is the size of eQVzz/h, for the isotope's tabulated quadrupole moment Q (Stone, IAEA, INDC(NDS)-0833, 2021). A site's number counts its element's sites in the structure's order.", "Our tests had no ²H. Where water or a CH₃, NH₃ or NH₄ group turns, a measured coupling is an average, and can be far smaller.", "The remaining notes are on the crystal's structure and ground state.", "In a crystal of molecules, the gap in r²SCAN+rVV10 was typically 35 to 45% narrower than by G₀W₀ in our tests."], "structure": {"cell": {"a": 6.103, "b": 6.289, "c": 11.881, "beta": 109.32}, "sites": [["C", "4e", 0.0881, 0.0297, 0.3977], ["C", "4e", 0.1032, 0.1343, 0.608], ["C", "4e", 0.1542, 0.5603, 0.1815], ["C", "4e", 0.1947, 0.1687, 0.5058], ["H", "4e", 0.0983, 0.2241, 0.159], ["H", "4e", 0.1673, 0.1648, 0.9785], ["H", "4e", 0.2045, 0.5167, 0.8499], ["H", "4e", 0.3828, 0.1435, 0.538], ["Br", "4e", 0.3481, 0.7184, 0.6534], ["F", "4e", 0.1996, 0.5376, 0.302]], "relaxed_in": "r²SCAN+rVV10", "starting_structure": "a measured one from the Crystallography Open Database"}, "values": {"sites": {"C1": {"Vzz_1e21_V_per_m2": 1.75, "asymmetry": 0.08}, "C2": {"Vzz_1e21_V_per_m2": 1.79, "asymmetry": 0.14}, "C3": {"Vzz_1e21_V_per_m2": -6.59, "asymmetry": 0.46}, "C4": {"Vzz_1e21_V_per_m2": -1.1, "asymmetry": 0.72}, "H1": {"Vzz_1e21_V_per_m2": 2.84, "asymmetry": 0.09, "isotope": "2H", "quadrupole_coupling_size_MHz": 0.196, "highest_NQR_line_MHz": 0.151}, "H2": {"Vzz_1e21_V_per_m2": 2.72, "asymmetry": 0.03, "isotope": "2H", "quadrupole_coupling_size_MHz": 0.188, "highest_NQR_line_MHz": 0.142}, "H3": {"Vzz_1e21_V_per_m2": 2.8, "asymmetry": 0.08, "isotope": "2H", "quadrupole_coupling_size_MHz": 0.193, "highest_NQR_line_MHz": 0.149}, "H4": {"Vzz_1e21_V_per_m2": 2.73, "asymmetry": 0.03, "isotope": "2H", "quadrupole_coupling_size_MHz": 0.188, "highest_NQR_line_MHz": 0.143}, "Br": {"Vzz_1e21_V_per_m2": 73.5, "asymmetry": 0.02, "Vzz_axis": "towards a neighbouring C", "isotope": "79Br", "quadrupole_coupling_size_MHz": 548, "highest_NQR_line_MHz": 274}, "F": {"Vzz_1e21_V_per_m2": 28.5, "asymmetry": 0.09}}}, "ground_state": {"method": "r²SCAN+rVV10", "program": "dft", "energy_above_hull_meV_per_atom": 263, "magnetic_order": "none"}, "notes_on_the_results": {"notes": ["Among the atoms of Br, Vzz lies along 2 different directions.", "By Löwdin's projections, Br's p orbital along the axis of Vzz holds 1.22 electrons, and the two across it 1.94 each on average. These counts move charge from anions to cations, so they compare only between sites with like neighbours, and to about 0.03 electron. In our tests such counts followed large changes of a gradient, but not always those of about 10%.", "The remaining notes are on the crystal's structure and ground state.", "Its volume ends 7% smaller than in the measured structure from which it began. The calculation leaves out thermal and zero-point expansion."]}, "run_times": {"this_property": ["r²SCAN+rVV10 single point with electric field gradients (40 atoms, 90 k-points): 20 s on 16 vCPUs (Intel Xeon).", "r²SCAN+rVV10 single point (40 atoms, 90 k-points): 23 s on 16 vCPUs (Intel Xeon).", "Together these used 11 vCPU-minutes."]}}